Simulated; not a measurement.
{"formula": "Ti3NbCo2", "space_group": "P4/mmm", "property": "relaxed structure and formation energy", "method": {"name": "r²SCAN", "program": "dft", "known_error": "On magnetic metals in our tests, it missed measured formation enthalpies by 0.08 eV per atom and volumes by 2% on average. Its competing phases and elements may have used any of our builds. Put on one zero, their energies agreed within 0.13 meV per atom in nine of ten, but about one magnetic run in fifty ended in another state."}, "notes": ["A learned potential took the relaxation's first steps, and DFT finished it. No distortion of lower symmetry was looked for, except any that an order of spins or orbitals brings, so the crystal may be unstable against one.", "The hull is built from a list of measured and predicted phases of these elements, in the same method. Most of those were relaxed by a learned potential and then loosely by DFT, which in a few left the potential's cell as it was.", "In our tests the cohesive energies of 22 transition metals missed by 0.4 eV per atom on average, and a compound carries its elements' errors in proportion.", "The states at the Fermi level are averaged over about 0.1 eV.", "A label such as Ti1 counts that element's sites, in the structure's order.", "The formation energy is relative to ω-Ti (lower in r²SCAN than its usual form), bcc Nb and ferromagnetic fcc Co (lower in r²SCAN than its usual form).", "Our list of phases has no other structure of this formula, so none was compared.", "r²SCAN puts the magnetic metals Cr, Fe and Co too low in energy beside many of their compounds, so one that has been made can seem unstable, most of all where that element is among its competing phases. In our tests, the formation energies of CoSb, Co₂P, Zr₂Co, HfCo₂, FeGe, FeSi and Cr₃Si lay about 0.1 to 0.2 eV per atom above measured ones, but those of Pt's alloys with Cr or Fe (CrPt₃, FePt, FePt₃ and Fe₃Pt) lay about as far below.", "r²SCAN can give a metal moments that are too large, or that the real one lacks, and can choose the wrong order."], "values": {"formation_energy_eV_per_atom": -0.243, "energy_above_hull_meV_per_atom": 29, "cohesive_energy_eV_per_atom": 5.23, "band_gap_eV": 0.0, "states_at_fermi_level_per_eV_per_atom": 0.68, "unenhanced_sommerfeld_coefficient_mJ_per_K2_per_mol_of_atoms": 1.6, "density_g_per_cm3": 6.64, "volume_Å3_per_atom": 14.78, "magnetic_order": "ferromagnetic", "kind_of_order_is_decided_in_this_method": true, "net_moment_μB_per_formula_unit": 1.74, "dimensions_of_bonding": 3, "is_polar": false, "nearest_neighbours_Å": {"Ti–Co": 2.58, "Ti–Nb": 2.9}, "neighbours": {"Ti1": "8 Co at 2.60 Å and 6 Ti (4 at 2.98 and 2 at 3.00 Å)", "Ti2": "4 Co at 2.58 Å, 4 Nb at 2.90 Å and 5 Ti (4 at 2.98 and 1 at 3.00 Å)", "Nb": "8 Ti at 2.90 Å and 4 Nb at 2.98 Å [cuboctahedron]", "Co": "8 Ti (4 at 2.58 and 4 at 2.60 Å) and 5 Co (4 at 2.98 and 1 at 3.03 Å)"}, "shortest_distances_of_other_pairs_Å": {"Nb–Co": 3.47}, "lowest_mixture_of_other_formulas": [{"formula": "TiCo", "space_group": "Pm-3m", "share_of_atoms": 0.667, "formation_energy_eV_per_atom": -0.408, "structure_is_from": "the Materials Project"}, {"formula": "Nb", "share_of_atoms": 0.167}, {"formula": "Ti", "share_of_atoms": 0.167}], "energy_above_that_mixture_meV_per_atom": 29}, "structure": {"cell": {"a": 2.982, "c": 9.974}, "sites": [["Ti", "1a", 0, 0, 0], ["Ti", "2g", 0, 0, 0.3003], ["Nb", "1d", 0.5, 0.5, 0.5], ["Co", "2h", 0.5, 0.5, 0.1519]], "relaxed_in": "r²SCAN", "before_relaxation": {"source": "a calculated one from the Alexandria database", "space_group": "P4/mmm", "cell": {"a": 3.01, "c": 9.682}, "sites": [["Ti", "1a", 0, 0, 0], ["Ti", "2g", 0, 0, 0.3013], ["Nb", "1d", 0.5, 0.5, 0.5], ["Co", "2h", 0.5, 0.5, 0.1485]]}}, "run_times": {"relaxation_and_ground_state": ["The learned potential PET-OMat, first guess at the structure, which DFT may not use (6 atoms): 10 s on 4 vCPUs (Intel Xeon).", "r²SCAN single point, 18 runs: from 7 s (6 atoms, 128 k-points, spin-polarised) to 48 s (12 atoms, 216 k-points, spin-polarised, light settings) on 4 vCPUs (Intel Xeon), summing to 8.1 min.", "r²SCAN single point, 2 runs (spin-polarised): 19 s (12 atoms, 576 k-points) and 29 s (24 atoms, 108 k-points, light settings) on 16 vCPUs (Intel Xeon).", "r²SCAN relaxation (6 atoms, 486 k-points, spin-polarised, 6 steps): 12 s on 16 vCPUs (Intel Xeon).", "r²SCAN single point with band energies (6 atoms, 1,152 k-points, bands at 241 k-points, spin-polarised): 12 s on 16 vCPUs (Intel Xeon).", "Together these used 52 vCPU-minutes."]}}